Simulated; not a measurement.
{"formula": "Ba3Y2O6", "space_group": "I4/mmm", "property": "point defect", "of": {"defect": "interstitial O"}, "method": {"name": "HSE06 supercell at one k-point, with the atoms held where r²SCAN left them after a search in PBEsol, and corrected for its size", "program": "VASP 6.6.1, with our DFT code for the band gap and the permittivities, and pydefect 0.10.1 for the correction"}, "notes": ["Charges from 0 to −2 were calculated, in a supercell of 55 atoms whose images lie 9.8 Å apart. There, at one mean-value k-point, away from Γ, VASP relaxed ten defect structures with PBEsol, and then, with r²SCAN, the best at each charge that the defect held. A relaxation stops, often at its first step in the second functional, once it is predicted to gain under 4 meV more in the first or 8 meV in the second, and that gain is counted. One that runs out of steps may have up to 50 meV left. The size correction (after Kumagai and Oba) uses a static permittivity of 21 to 59 by axis.", "Only its likeliest places were calculated, so a lower one may have been missed. Only the nearest neighbours are listed, so longer bonds may be left out.", "The remaining notes are on the crystal's structure and ground state.", "The gap in r²SCAN is typically 20 to 30% too narrow, by our tests."], "caution": "Some of these results are doubtful; see the notes after them.", "values": {"host_band_gap_eV": 3.99, "stable_charges": [0, -2], "further_charges_may_be_stable": true, "transition_levels": [{"charges": "0/-2", "above_valence_band_eV": 1.2, "below_conduction_band_eV": 2.78}]}, "structure": {"cell": {"a": 4.374, "c": 21.475}, "sites": [["Ba", "2a", 0, 0, 0], ["Ba", "4e", 0, 0, 0.1828], ["Y", "4e", 0, 0, 0.3987], ["O", "4e", 0, 0, 0.3001], ["O", "8g", 0, 0.5, 0.0826]], "relaxed_in": "r²SCAN", "starting_structure": "a calculated one from the Materials Project"}, "ground_state": {"method": "r²SCAN", "program": "our DFT code", "energy_above_hull_meV_per_atom": 48, "magnetic_order": "none"}, "notes_on_the_results": {"notes": ["VASP then ran HSE06 on four of the defect's structures and on the perfect cell, with the atoms held. Those are the states that were stable in r²SCAN or might become so, and the hybrid hasn't tested any other charge. The valence-band top is the perfect cell's highest level, moved by r²SCAN's step from its k-point to the true top, and the gap of 4.0 eV is HSE06's by our DFT code.", "As the Fermi level rises through the gap, the defect's charge goes from 0 to −2. (0/−2) lies 1.20 eV above the valence-band top and 2.78 eV below the conduction-band bottom. It takes more than one electron at once (negative U), and there the charge −1 lies 0.49 eV higher. No positive state was found to be stable in the gap.", "Counting from the valence-band top, the study from r²SCAN's energies, in the same gap, has (0/−2) at 1.10 eV.", "At a charge of −2, it has 2 Y at 2.15 Å and 2 Ba at 2.71 to 2.86 Å. At a charge of 0, it has 1 O at 1.51 Å, and one O atom has moved 0.8 Å away from it.", "At a charge of 0, HSE06 leaves a force of 0.8 eV/Å, net of any in the perfect cell, on an atom, so that state might gain up to some tenths of an eV by relaxing.", "No run was made at a positive charge, since the search stops where PBEsol shows no level of the defect's own for more holes, so such a state isn't ruled out.", "HSE06 often makes so wide a gap too narrow, by a few tenths of an eV or, in the widest, by over 2 eV, so levels may lie further from one edge or both than is given, and one just inside the true gap may be missed.", "The remaining notes are on the crystal's structure and ground state.", "Learned potentials relaxed some other structures of this formula and put them higher, and DFT didn't calculate them, so one may still be lower."], "on_the_method": {"known_error": "This sort of defect wasn't checked systematically, but donors' levels deeper than 0.1 eV were 0.3 eV from measured ones on average, and anion vacancies' 0.5 eV."}}, "run_times": {"this_property": ["Our DFT code, r²SCAN single point (11 atoms, 64 k-points): 3 s on 4 vCPUs (AMD EPYC 9R45).", "Our DFT code, HSE06 single point (11 atoms, 64 k-points): 11 min on 16 vCPUs (AMD EPYC).", "Our DFT code, r²SCAN single point with band energies (11 atoms, 147 k-points, bands at 4 k-points): 9 s on 4 vCPUs (AMD EPYC).", "Our DFT code, r²SCAN DFPT Γ-point phonons, permittivity and Born charges with their ground state (11 atoms, 72 k-points, further k-points of its own for the field's response): 20 s on 16 vCPUs (AMD EPYC).", "pydefect, finite-size charge corrections, 16 runs: 2 to 6 s each on 4 vCPUs, summing to 56 s.", "Its runs, timed or not, include those on the perfect crystal, and the semilocal search for the defect's structures."]}}